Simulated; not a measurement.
{"formula": "Ca3Pt7Au2", "space_group": "R-3m", "property": "Mössbauer parameters", "of": {"nucleus": "197Au"}, "method": {"name": "r²SCAN", "program": "dft", "known_error": "Those of linear gold(I) were 11 to 38% too small, and those of square-planar gold(III) up to 1.9 mm/s off, most of all where the measured one is near zero."}, "notes": ["Spin–orbit coupling is left out, which can move the gradients at and beside Pt and Au. In our tests it moved some heavy elements' by next to nothing, and Bi's in Bi₂Se₃ by over half."], "values": {"sites": {"Au": {"isomer_shift_mm_per_s": null, "quadrupole_splitting_mm_per_s": -2.86, "Vzz_1e21_V_per_m2": -27.0, "asymmetry": 0, "Vzz_axis": "along c"}}}, "structure": {"cell": {"a": 5.41, "c": 26.742}, "sites": [["Ca", "3a", 0, 0, 0], ["Ca", "6c", 0, 0, 0.1414], ["Pt", "3b", 0, 0, 0.5], ["Pt", "18h", 0.1649, 0.8351, 0.247], ["Au", "6c", 0, 0, 0.3331]], "relaxed_in": "r²SCAN", "starting_structure": "a calculated one from the Alexandria database"}, "ground_state": {"method": "r²SCAN", "program": "dft", "energy_above_hull_meV_per_atom": 0, "magnetic_order": "none"}, "notes_on_the_results": {"notes": ["The parameters are for atoms at rest. Velocities are for the γ ray of 77.3 keV. The splitting has the sign of eQVzz, for the ground level's tabulated quadrupole moment Q of +547 mb (Stone, IAEA, INDC(NDS)-0833, 2021).", "At Au the isomer shift comes out as +2.37 mm/s.", "By Löwdin's projections in the DFT code, Au's d orbitals hold 9.69 electrons, and dxy + dx²−y² − (dxz + dyz)/2 − dz² is +0.06, with z along the axis of Vzz. These counts move charge from anions to cations, so they compare only between sites with like neighbours, and to about 0.03 electron. A positive imbalance makes Vzz more positive, but uneven p orbitals, which aren't counted, often outweigh it.", "The isomer shift is against a source in Pt, from the density at the nucleus by a straight line that is fitted to the measured shifts of 12 sites. It misses those by nearly a fifth of their range, so the shift isn't given as a value."]}, "run_times": {"this_property": ["r²SCAN single point with electric field gradients (12 atoms, 864 k-points): 3.3 min on 4 vCPUs (Intel Xeon).", "r²SCAN single point with electric field gradients on a coarser k-mesh as a check (12 atoms, 500 k-points): 75 s on 4 vCPUs (Intel Xeon).", "r²SCAN single point (12 atoms, 500 k-points): 42 s on 4 vCPUs (AMD EPYC).", "Together these used 21 vCPU-minutes."]}}